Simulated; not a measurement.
{"formula": "AgCuIn2S4", "space_group": "I-42m", "property": "point defect", "of": {"defect": "Sr on Ag's site"}, "method": {"name": "DD-RSH-CAM supercell at one k-point, with the atoms held where r²SCAN left them after a search in PBEsol, and corrected for its size", "program": "VASP 6.6.1, with our DFT code for the band gap and the permittivities, and pydefect 0.10.1 for the correction", "known_error": "Seventeen donors' levels were 0.19 eV from measured ones on average, but the six deeper than 0.1 eV were 0.4 off and the worst 1.7."}, "notes": ["Those differ slightly, which adds to the error of any difference between the runs, and can by itself fail a check.", "Only the nearest neighbours are listed, so longer bonds may be left out.", "A shallow level's depth isn't the hybrid's own, since the model takes its mass and permittivity from the study in r²SCAN.", "The remaining notes are on the crystal's structure and ground state.", "r²SCAN puts Cu's and Ag's filled d levels too high, so such a compound's gap is typically 0.6 to 1.1 eV too narrow, and can close."], "caution": "Some of these results are doubtful; see the notes after them.", "values": {"host_band_gap_eV": 1.5, "stable_charges": [1, 0], "transition_levels": [{"charges": "+1/0", "above_valence_band_eV": 1.49, "below_conduction_band_eV": 0.01, "kind": "shallow donor"}]}, "structure": {"cell": {"a": 5.681, "c": 11.296}, "sites": [["Ag", "2a", 0, 0, 0], ["Cu", "2b", 0, 0, 0.5], ["In", "4d", 0, 0.5, 0.25], ["S", "8i", 0.2316, 0.2316, 0.3803]], "relaxed_in": "r²SCAN", "starting_structure": "a calculated one from the Alexandria database"}, "ground_state": {"method": "r²SCAN", "program": "our DFT code", "energy_above_hull_meV_per_atom": 6, "magnetic_order": "none"}, "notes_on_the_results": {"notes": ["Charges from +1 to −1 were calculated, in a supercell of 48 atoms whose images lie 10.6 Å apart. There, at one mean-value k-point, away from Γ, VASP relaxed eleven defect structures with PBEsol, and then, with r²SCAN, the best at each charge that the defect held. A relaxation stops, often at its first step in the second functional, once it is predicted to gain under 4 meV more in the first or 8 meV in the second, and that gain is counted. One that runs out of steps may have up to 50 meV left. The size correction (after Kumagai and Oba) uses a static permittivity of 9.9 to 11.2 by axis, from our DFT code's perturbation theory with r²SCAN. That functional gives this crystal a direct gap of only 0.31 eV, so the permittivity is a rough one, from a coarse k-mesh that avoids the points of high symmetry.", "VASP then ran DD-RSH-CAM on two of the defect's structures and on the perfect cell, with the atoms held. Those are the states that were stable in r²SCAN or might become so, and the hybrid hasn't tested any other charge. The valence-band top is the perfect cell's highest level, moved by r²SCAN's step from its k-point to the true top, and the gap of 1.5 eV is DD-RSH-CAM's by our DFT code. DD-RSH-CAM's share of exact exchange falls from 100% at short range to 12% at long range, which is the inverse of the crystal's electronic permittivity, and is half way between at 0.4 Å. In our tests DD-RSH-CAM gives Cu₂O its measured gap, but makes those of CuCl, CuBr and CuI 0.5 to 0.8 eV too wide.", "As the Fermi level rises through the gap, the defect's charge goes from +1 to 0. (+1/0) is shallow: no deeper state of its electron was found, and a hydrogen-like model with a calculated band mass of 0.12 free-electron masses binds it by roughly 0.014 eV. No negative state was found to be stable in the gap.", "Counting from the valence-band top, the study from r²SCAN's energies, in HSE06's gap of 1.1 eV, has (+1/0) shallow, about 0.014 eV from the conduction-band bottom by a hydrogen-like model.", "At a charge of +1, it has 4 S at 2.79 Å, where Ag had 4 S at 2.55 Å.", "In DD-RSH-CAM some of the charge is in a band at a charge of 0, so that state is left out.", "At a charge of −1 the extra electrons spread widely from each of the search's usual starting structures that settled in PBEsol, whose conduction band lies too low. So four distorted starting structures were relaxed again at a k-point where that band lies 0.58 eV higher. The lowest structure that kept those electrons localised was relaxed in r²SCAN at the usual k-point, and kept them there too.", "These further numbers aren't settled. A state at a charge of 0 isn't counted, since some of the charge is in a band. If it is counted, then by DD-RSH-CAM's own states, at +1 and 0, (+1/0) lies 0.67 eV inside the conduction band. The energy of so spread an electron depends on the cell. At its one k-point, the perfect crystal's lowest empty level lies 1.02 eV above the conduction-band bottom, and the electron gains up to 0.21 eV by exchange with itself."]}, "run_times": {"this_property": ["Our DFT code, r²SCAN DFPT permittivity and Born charges with their ground state (8 atoms, 200 k-points, 10×10×10 k-mesh for the density and further k-points of its own for the field's response): 76 s on 16 vCPUs (AMD EPYC).", "Our DFT code, RPA@r²SCAN dielectric matrix at one q-point with its ground state (8 atoms, 4 k-points, 760 empty bands, 150 eV screening cutoff): 14 s on 16 vCPUs (AMD EPYC).", "Our DFT code, DD-RSH-CAM single point (8 atoms, 75 k-points): 53 s on 16 vCPUs (AMD EPYC).", "Our DFT code, r²SCAN single point (8 atoms, 75 k-points): 7 s on 4 vCPUs (AMD EPYC).", "Our DFT code, HSE06 single point (8 atoms, 75 k-points): 29 s on 16 vCPUs (AMD EPYC).", "Our DFT code, r²SCAN single point with band energies (8 atoms, 5×5×5 k-mesh, bands at 4 k-points): 8 s on 4 vCPUs (AMD EPYC).", "Our DFT code, r²SCAN DFPT permittivity and Born charges with their ground state (8 atoms, 75 k-points): 9.4 min on 4 vCPUs (AMD EPYC).", "Our DFT code, r²SCAN DFPT Γ-point phonons with their ground state (8 atoms, 75 k-points): 7.6 min on 16 vCPUs (AMD EPYC).", "pydefect, finite-size charge corrections, 12 runs: 2 to 4 s each on 4 vCPUs, summing to 31 s.", "Its runs, timed or not, include those on the perfect crystal, and the semilocal search for the defect's structures."]}}